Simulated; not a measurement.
{"formula": "SnTe", "space_group": "Fm-3m", "property": "optical response and colour of a metal", "method": {"name": "r²SCAN+rVV10", "program": "dft", "known_error": "In our tests on 21 metals, its reflectance near 633 nm missed the measured one by 4 percentage points in the median, but by 19 to 28 in copper, TiN and AuAl₂, and in an earlier test by 38 in VN."}, "notes": ["The spectrum is that of independent particles, without local fields or spin–orbit coupling. The free electrons' damping isn't calculated, but taken as 0.1 eV. The transitions between bands are smeared by 0.1 eV, and their lifetimes, which would smooth peaks and dips, are left out.", "A reflectance is a flat surface's at normal incidence, and the colour is that of its mirror reflection in daylight. They and ε are means over polarisations. The film is free-standing and has that mean ε, and the sunlight is AM1.5G. The sphere is far smaller than the wavelength, and a value for a range is a mean over photon energy. The dip is the lowest clear local minimum from 390 to 750 nm, and its place is only rough.", "The remaining notes are on the crystal's structure and ground state.", "The ground state's two gaps alone don't show whether spin–orbit coupling has inverted the bands."], "caution": "Some of these results are doubtful; see the notes after them.", "values": {"unscreened_plasma_energy_of_free_electrons_eV": null, "lowest_plasmon_eV": null, "interband_onset_eV": null, "reflectance_percent": {"450 nm": 74, "550 nm": 72, "633 nm": 80, "650 nm": 79}, "permittivity_at_633_nm": {"ε1": -37, "ε2": 48}, "dip_in_reflectance": {"wavelength_nm": 520, "reflectance_percent": 66}, "interband_ε2": {"0.5 eV": 16, "0.75 eV": 28, "1 eV": 52, "1.25 eV": 59, "1.5 eV": 68, "2 eV": 41, "3 eV": 14, "5 eV": 1.9}, "plasmonic_quality_−ε1/ε2_at_633_nm": 0.76, "colour_CIELAB": {"L*": 89, "a*": 7, "b*": 0, "C*": 7}, "sunlight_absorbed_by_an_opaque_piece_percent": 30, "daylight_through_a_10_nm_film_percent": 12, "absorption_of_a_small_sphere_in_water_um2_per_um3": {"400 to 700 nm": 7.8, "700 to 1350 nm": 1.6}, "mean_interband_ε2_from_800_to_2500_nm": 46}, "structure": {"cell": {"a": 6.33}, "sites": [["Sn", "4a", 0, 0, 0], ["Te", "4b", 0.5, 0.5, 0.5]], "relaxed_in": "r²SCAN+rVV10", "starting_structure": "a measured one from the Crystallography Open Database"}, "measured": ["The measured band gap is about 0.18 eV, at 300 K, taken here to be of the form with space group Fm-3m (quoted by Nan et al., ACS Applied Materials & Interfaces, 2023).", "A measured gap includes the effects of vibrations and of spin–orbit coupling, which usually narrow it, and an optical one is lower again by the exciton's binding. Where the gap is indirect, a value that isn't said to be direct or indirect may be the lowest direct gap."], "ground_state": {"method": "r²SCAN+rVV10", "program": "dft", "energy_above_hull_meV_per_atom": 0, "magnetic_order": "none"}, "notes_on_the_results": {"notes": ["A gap has been measured in this crystal, though the bands that are used here have none. So it may really be no metal, and the results hold only for the calculated state.", "In this method it is a semimetal, whose few free carriers depend on how the Fermi level is smeared. Their plasma energy comes out under 0.1 eV, which is too rough to count as a value, and the plasmon gets none either.", "Up to 8 eV, the mean ε₂ of the transitions between bands has local peaks of 86 at 1.7 eV and 6.1 at 6.9 eV. It is already over 1 at 0.3 eV, the lowest energy that is looked at, so no onset is given.", "Between 0.5 and 5 eV, a small sphere of it in water absorbs with its most prominent peak at 4.88 eV, where its cross-section for each volume is 258 μm² per μm³ and ε is −3.2 + 2.0i. The sphere's plasmon needs ε₁ near −3.5 and a small ε₂.", "The remaining notes are on the crystal's structure and ground state.", "The ground state's bands, in r²SCAN+rVV10, touch or overlap only slightly, and that functional can close a real gap."]}, "run_times": {"this_property": ["r²SCAN+rVV10 single point with independent-particle optics (2 atoms, 8×8×8 k-mesh, 18 empty bands): 11 s on 4 vCPUs (AMD EPYC)."]}}